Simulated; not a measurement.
{"subject": "A step of wet etching: the Zn–Se bond of Zn(OH)(H₂O)₂–SeH, attacked in water by H₂O₂, as an oxidant, with 3 further water molecules", "context": "The cluster is a free molecule that stands for one site of ZnSe, with no lattice to hold it. A metal starts with at most four neighbours here, fewer than it has in many solids, and so may react far more easily than its film. Its levels include its uptake of water, which is taken to be fast, so they aren't like for like with a nonmetal's. It can take up only the case's own few waters, which it shares with any second metal, so it may still have too few. The etchant is met in peroxide baths. Clusters and etchants are crossed systematically, so this needn't be a workable etch, and one step's rate isn't a film's etch rate.", "cluster_smiles": "[OH][Zn:1](<-[OH2])(<-[OH2])[SeH:2]", "etchant_smiles": "[OH:3][OH:4]", "numbered_atoms": "1 is the centre, 2 leaves it, and 3 or an atom like it attacks, and parts from 4. Protons on N, O, S and halogens are free to move, so the names are of the starting forms.", "total_charge": 0, "method": {"search": "A learned potential (OrbMol-v2), with a correction for the solvent that we fitted to DFT, searched at random for the complexes, intermediates and saddles, with protons passing directly or by way of the other molecules. It kept only paths on which the named etchant breaks the named bond, though a water may bind the centre too, and which leave the cluster's other bonds whole. So an attack by another of the molecules, on another bond or on a capping group may be faster. Most of that search ran on a quicker network that we taught to copy the potential, which then refined the lowest. A second search tried more of the waters on each metal, and other ways of sharing them and their protons, at the minima and saddles of the likelier paths, and a third did so again at those that then seemed to decide the barrier. DFT converged those that seemed clearly lower, and ωB97M-V chose among them. B3LYP-D4 binds each of a metal's ligands about 10 kJ/mol more weakly than ωB97M-V. That, and its liking for H₃O⁺, were then allowed for in choosing those forms, the paths and the side wells. A further search sought only a 1,2-shift, in which the oxidant's O binds one end of the bond, and the other end moves on to it as the oxidant splits. All structures are closed shells, so no path by way of radicals, or of the solid's own electrons and holes, was searched.", "structures_and_vibrations": "B3LYP-D4 in PySCF, in a C-PCM continuum of water with SMD's radii (but at least 2 Å for metals), then converged the lowest candidates, followed each saddle downhill to both its ends by relaxations in short steps, and gave the vibrations, by differences of its forces. Its basis is def2-SVP on H to F, and def2-TZVP on heavier atoms without the main groups' f functions, with diffuse functions on N, chalcogens and halogens. Every structure, vibration and energy here is from DFT or beyond. ", "energies": "Final energies are single points by PySCF, in the def2-TZVPD basis with density fitting, in SMD's continuum of water at 25 °C, with SMD18's radii for Br and I and at least 2 Å for each metal. Elements past Kr have def2's scalar-relativistic core potentials, and there is no other relativity, no spin–orbit coupling and no counterpoise correction. The second continuum is C-PCM, with 1.2 times the van der Waals radii (1.32 Å for H, and at least 2.4 Å for metals) and no surface tensions. The values in a vacuum are on the same structures. There most ions with two or more negative charges don't bind their last electrons, which only the basis holds in. CCSD(T) is a composite estimate of its basis limit in a vacuum, with ωB97M-V's solvation energy added: Hartree–Fock in quadruple zeta, MP2's correlation extrapolated from triple and quadruple zeta (both by PySCF), and Psi4's DLPNO-CCSD(T) less its local MP2 in triple zeta, with its normal cut-offs, but for a tight one on pairs and looser ones on triples. The bases are jun-cc-pV(n+d)Z for H, B to F and Al to Cl, cc-pwCVnZ for the d block, and aug-cc-pwCVnZ less its highest diffuse shell for the heavier p block, with core potentials from Cu on. The d block's outer cores and the heavier p block's d shells are correlated, and other cores are frozen. On 14 small reactions of ours, the local approximation was 0.014 eV (0.6% of their mean size) from canonical CCSD(T) on average, and at most 0.04 eV (3%), and bound every complex a little too weakly.", "charges_and_bond_orders": "Charges, Wiberg's bond orders (both in intrinsic atomic orbitals) and frontier levels are ωB97M-V's in SMD. Atoms are numbered by their lines in that point's own structure, and angles are in degrees.", "free_energies": "A free energy adds to each method's energy the zero-point and thermal terms of a rigid rotor and harmonic oscillator, with Grimme's free-rotor entropy for soft modes, at 1 mol/L. Each state is the lowest arrangement that was found for it, with no symmetry number or entropy of conformers, so values are for one bond. Changes of conformer and of hydrogen bonds, the moves of protons away from an intermediate's centre or within the reactants' and products' complexes, and a metal's uptake of water are all taken to be fast.", "barriers_and_rates": "The barrier is the largest rise in free energy along the path, from the separate reactants, their complex, or any intermediate that is reached before that rise's top. B3LYP-D4, with estimated thermal terms, judges which minima off the path are so reached. But where such a minimum seemed deep enough to raise the barrier, and its way in lay within about 30 kJ/mol of that top, ωB97M-V at 25 °C settles it for all methods. Every method's barrier is along the path that is lowest by ωB97M-V, which needn't be its own lowest. Rates are Eyring's, with no tunnelling or recrossing. The continuum is that of pure water at 25 °C at every temperature, which is a rough stand-in for a hot or concentrated bath, and its own entropy is counted in the energy. Bringing molecules together costs a gas's entropy here, so a barrier from the separate reactants probably grows too fast with temperature, by roughly 15 kJ/mol in 100 K, and these rates give no reliable activation energy."}, "known_errors": "These calculations missed their check against measurements, in every method. On 31 measured rates of molecules in water, ωB97M-V's barriers are 13 kJ/mol (17%) off on average, which is over a hundredfold in rate. It orders 49 of 53 clearly different pairs of molecules' rates rightly, but its differences are about as far off as the measured ones are large. Against 19 etch rates of Si, Ge and their compounds, each taken as one site's barrier, it's 27 kJ/mol (30%) off, and orders only 16 of 21 clear pairs rightly, so it doesn't predict selectivities. Its 22 activation energies are 30 kJ/mol (51%) too low on average. No molecule tested an oxidation, fluoride's attack on Si, or any bond of Si or Ge but Si–O, and nothing tested HfO₂, ZrO₂, a low-k film or any III–V compound but AlN. For metals, ωB97M-V's barriers are 15 kJ/mol (29%) too low on average for eight exchanges on dissolved Al and Ga. Against nine etch rates of metals' oxides they are 44 (54%) too low, and order only 8 of 14 clear pairs rightly. In our oxidations by peroxides, ωB97M-V is on average 14 kJ/mol (about 12% of the barrier) above CCSD(T) at 100 highest saddles whose O–O is over 1.7 Å, by up to 49, but on average level with it at 292 shorter ones. So a barrier with a long O–O is probably too high, and its choice between two mechanisms with unlike O–O lengths is unreliable. The products' complex is the lowest oxidised form that was found, which may lie further steps beyond the last saddle. In our own tests, three new searches in place of the one, with an earlier and less thorough way of following them up, moved 102 barriers by 4 kJ/mol (6%) on average, 13 of them by over 10, and by at most 26. Converging and vibrating the structures again in a triple-zeta basis on every atom moved 21 smaller cases' barriers by 1.2 kJ/mol (1.4%) on average, and by at most 4. The forces leave out the grid's response. Adding it, on a finer grid, moved 34 structures' free energies by 0.3 kJ/mol on average (0.4% of a typical barrier), and by at most 3.", "separate_reactants": {"about": "The zero of every level is the cluster alone at 1 mol/L, and the etchant together with its waters at 1 mol/L, each in the continuum. Its metal has taken up no more water there, so the other levels include any that it then binds.", "cluster": {"centre": "Zn2", "centre's_charge": 1.45, "centre's_neighbours": [{"atoms": "Zn2–Se5", "group": "SeH, which leaves", "length_ang": 2.398, "bond_order": 0.39, "charge": -0.79}, {"atoms": "Zn2–O1", "group": "OH", "length_ang": 1.905, "bond_order": 0.23, "charge": -1.22, "hydrogen_bonds_accepted": 0, "angle_from_the_leaving_atom": 133}, {"atoms": "Zn2–O3", "group": "OH₂", "length_ang": 2.131, "bond_order": 0.09, "charge": -0.81, "hydrogen_bonds_accepted": 0, "angle_from_the_leaving_atom": 108}, {"atoms": "Zn2–O4", "group": "OH₂", "length_ang": 2.133, "bond_order": 0.09, "charge": -0.81, "hydrogen_bonds_accepted": 0, "angle_from_the_leaving_atom": 113}], "highest_filled_eV": -8.636, "lowest_empty_eV": 0.662, "imaginary_modes_counted_as_real_per_cm": ["38i"]}, "etchant_with_its_waters": {"molecules": "H₂O₂ + 3 H₂O", "highest_filled_eV": -10.452}}, "mechanism": "oxidation in several steps", "lowest_path_found": [{"point": "the reactants' complex", "molecules": "SeZnH₆O₃ + H₂O₂ + 3 H₂O", "free_energy_at_25_C_kJ_per_mol": {"ωB97M-V": -4.4, "PBE0-D3(BJ)": -14.5, "r²SCAN-D4": -19.3, "LC-ωPBE-D3(BJ)": -3.4, "ωB97M-V in C-PCM": -19.0}, "energy_without_thermal_terms_by_ωB97M-V_kJ_per_mol": -82.8, "centre": "Zn2", "centre's_charge": 1.45, "centre's_neighbours": [{"atoms": "Zn2–Se5", "group": "SeH, which leaves", "length_ang": 2.399, "bond_order": 0.39, "charge": -0.79}, {"atoms": "Zn2–O1", "group": "OH₂", "length_ang": 2.096, "bond_order": 0.1, "charge": -0.84, "hydrogen_bonds_accepted": 0, "angle_from_the_leaving_atom": 114}, {"atoms": "Zn2–O3", "group": "OH₂", "length_ang": 2.071, "bond_order": 0.11, "charge": -0.86, "hydrogen_bonds_accepted": 0, "angle_from_the_leaving_atom": 114}, {"atoms": "Zn2–O10", "group": "OH", "length_ang": 1.955, "bond_order": 0.19, "charge": -1.01, "hydrogen_bonds_accepted": 2, "angle_from_the_leaving_atom": 126}]}, {"point": "saddle 1", "what": "Between the two ends of its descents, Zn2–O7 forms.", "unstable_mode_per_cm": "81i", "that_mode_mostly_changes": ["Zn2–O7"], "free_energy_at_25_C_kJ_per_mol": {"ωB97M-V": 35.7, "PBE0-D3(BJ)": 25.4, "r²SCAN-D4": 19.4, "LC-ωPBE-D3(BJ)": 36.4, "ωB97M-V in C-PCM": 28.8}, "energy_without_thermal_terms_by_ωB97M-V_kJ_per_mol": -31.6, "centre": "Zn2", "centre's_charge": 1.45, "centre's_neighbours": [{"atoms": "Zn2–Se5", "group": "SeH, which leaves", "length_ang": 2.39, "bond_order": 0.42, "charge": -0.71}, {"atoms": "Zn2–O1", "group": "OH₂", "length_ang": 2.031, "bond_order": 0.14, "charge": -0.86, "hydrogen_bonds_accepted": 0, "angle_from_the_leaving_atom": 129}, {"atoms": "Zn2–O3", "group": "OH₂", "length_ang": 2.167, "bond_order": 0.08, "charge": -0.81, "hydrogen_bonds_accepted": 0, "angle_from_the_leaving_atom": 109}, {"atoms": "Zn2–O7", "group": "O(O)", "length_ang": 2.96, "bond_order": 0, "charge": -0.6, "hydrogen_bonds_accepted": 2, "angle_from_the_leaving_atom": 86}, {"atoms": "Zn2–O10", "group": "OH₂", "length_ang": 2.033, "bond_order": 0.13, "charge": -0.86, "hydrogen_bonds_accepted": 0, "angle_from_the_leaving_atom": 125}]}, {"point": "intermediate 1", "what": "an intermediate with the bond whole, and a new group other than water on the metal", "molecules": "SeZnH₆O₄ + 4 H₂O", "free_energy_at_25_C_kJ_per_mol": {"ωB97M-V": -3.3, "PBE0-D3(BJ)": -13.1, "r²SCAN-D4": -17.3, "LC-ωPBE-D3(BJ)": -2.8, "ωB97M-V in C-PCM": -17.4}, "energy_without_thermal_terms_by_ωB97M-V_kJ_per_mol": -70.6, "centre": "Zn2", "centre's_charge": 1.46, "centre's_neighbours": [{"atoms": "Zn2–Se5", "group": "SeH, which leaves", "length_ang": 2.4, "bond_order": 0.39, "charge": -0.8}, {"atoms": "Zn2–O1", "group": "OH₂", "length_ang": 2.082, "bond_order": 0.11, "charge": -0.84, "hydrogen_bonds_accepted": 0, "angle_from_the_leaving_atom": 115}, {"atoms": "Zn2–O3", "group": "OH₂", "length_ang": 2.061, "bond_order": 0.12, "charge": -0.85, "hydrogen_bonds_accepted": 0, "angle_from_the_leaving_atom": 115}, {"atoms": "Zn2–O6", "group": "O(O)", "length_ang": 1.971, "bond_order": 0.17, "charge": -0.71, "hydrogen_bonds_accepted": 1, "angle_from_the_leaving_atom": 122}]}, {"point": "saddle 2", "what": "Between the two ends of its descents, Se5–O7 forms, Zn2–Se5 breaks, O6–O7 breaks and H15 moves from O4 to O6.", "unstable_mode_per_cm": "465i", "that_mode_mostly_changes": ["O6–O7", "Se5–O7"], "free_energy_at_25_C_kJ_per_mol": {"ωB97M-V": 112.5, "PBE0-D3(BJ)": 88.5, "r²SCAN-D4": 44.2, "LC-ωPBE-D3(BJ)": 139.0, "ωB97M-V in C-PCM": 101.9}, "energy_without_thermal_terms_by_ωB97M-V_kJ_per_mol": 43.6, "centre": "Zn2", "centre's_charge": 1.52, "centre's_neighbours": [{"atoms": "Zn2–Se5", "group": "SeH(O), which leaves", "length_ang": 2.575, "bond_order": 0.2, "charge": -0.58}, {"atoms": "Zn2–O1", "group": "OH₂", "length_ang": 2.049, "bond_order": 0.14, "charge": -0.84, "hydrogen_bonds_accepted": 0, "angle_from_the_leaving_atom": 113}, {"atoms": "Zn2–O4", "group": "OH₂", "length_ang": 2.147, "bond_order": 0.1, "charge": -0.84, "hydrogen_bonds_accepted": 0, "angle_from_the_leaving_atom": 145}, {"atoms": "Zn2–O7", "group": "O(O)(Se)", "length_ang": 1.996, "bond_order": 0.14, "charge": -0.7, "hydrogen_bonds_accepted": 1, "angle_from_the_leaving_atom": 64}, {"atoms": "Zn2–O10", "group": "OH₂", "length_ang": 2.062, "bond_order": 0.14, "charge": -0.83, "hydrogen_bonds_accepted": 0, "angle_from_the_leaving_atom": 100}], "other_changing_bonds": [{"atoms": "Se5–O7", "length_ang": 2.481, "bond_order": 0.37}, {"atoms": "O6–O7", "length_ang": 1.829, "bond_order": 0.62}]}, {"point": "the products' complex", "molecules": "SeZnH₆O₄ + 4 H₂O", "free_energy_at_25_C_kJ_per_mol": {"ωB97M-V": -160.8, "PBE0-D3(BJ)": -163.9, "r²SCAN-D4": -172.4, "LC-ωPBE-D3(BJ)": -161.4, "ωB97M-V in C-PCM": -166.7}, "energy_without_thermal_terms_by_ωB97M-V_kJ_per_mol": -228.4, "centre": "Zn2", "centre's_charge": 1.54, "centre's_neighbours": [{"atoms": "Zn2–Se5", "group": "SeH(O), which leaves", "length_ang": 3.223, "bond_order": 0, "charge": 0.26}, {"atoms": "Zn2–O1", "group": "OH₂", "length_ang": 2.048, "bond_order": 0.13, "charge": -0.85, "hydrogen_bonds_accepted": 0}, {"atoms": "Zn2–O3", "group": "OH₂", "length_ang": 2.07, "bond_order": 0.13, "charge": -0.83, "hydrogen_bonds_accepted": 0}, {"atoms": "Zn2–O6", "group": "O(Se)", "length_ang": 1.968, "bond_order": 0.19, "charge": -1.0, "hydrogen_bonds_accepted": 2}, {"atoms": "Zn2–O7", "group": "OH", "length_ang": 1.913, "bond_order": 0.24, "charge": -1.11, "hydrogen_bonds_accepted": 1}]}], "barrier": {"at_25_C_kJ_per_mol": {"ωB97M-V": 116.9, "PBE0-D3(BJ)": 103.0, "r²SCAN-D4": 63.4, "LC-ωPBE-D3(BJ)": 142.3, "ωB97M-V in C-PCM": 120.9}, "range_over_the_methods_kJ_per_mol": 78.9, "that_range_as_percent_of_ωB97M-V's_barrier": 67, "by_ωB97M-V_it_runs": "from the reactants' complex to saddle 2", "its_parts_by_ωB97M-V_kJ_per_mol": {"energy_in_a_vacuum": 125.9, "the_continuum": 0.5, "zero_point_energy": -9.8, "thermal_enthalpy": 0.7, "minus_T_times_entropy": -0.3}, "the_same_rise_by_the_structures'_B3LYP-D4_kJ_per_mol": 87.5}, "rates": [{"celsius": 25, "barrier_by_ωB97M-V_kJ_per_mol": 116.9, "log10_of_the_rate_per_second_with_1_mol_per_L_of_etchant": {"ωB97M-V": -7.7, "PBE0-D3(BJ)": -5.3, "r²SCAN-D4": 1.7, "LC-ωPBE-D3(BJ)": -12.1, "ωB97M-V in C-PCM": -8.4}}, {"celsius": 80, "barrier_by_ωB97M-V_kJ_per_mol": 125.0, "log10_of_the_rate_per_second_with_1_mol_per_L_of_etchant": {"ωB97M-V": -5.6, "PBE0-D3(BJ)": -2.4, "r²SCAN-D4": 3.5, "LC-ωPBE-D3(BJ)": -9.5, "ωB97M-V in C-PCM": -5.0}}], "another_path": {"mechanism": "oxidation in several steps", "points": ["the reactants' complex", {"point": "saddle 3", "what": "Between the two ends of its descents, Se5–O6 forms, O6–O7 breaks, H20 moves from O8 to O7 and H24 moves from O1 to O8.", "unstable_mode_per_cm": "452i", "that_mode_mostly_changes": ["O6–O7", "Se5–O6"], "free_energy_at_25_C_kJ_per_mol": {"ωB97M-V": 114.3, "PBE0-D3(BJ)": 81.8, "r²SCAN-D4": 42.2, "LC-ωPBE-D3(BJ)": 136.6, "ωB97M-V in C-PCM": 98.8}, "energy_without_thermal_terms_by_ωB97M-V_kJ_per_mol": 51.2, "centre": "Zn2", "centre's_charge": 1.47, "centre's_neighbours": [{"atoms": "Zn2–Se5", "group": "SeH(O), which leaves", "length_ang": 2.447, "bond_order": 0.33, "charge": -0.53}, {"atoms": "Zn2–O1", "group": "OH₂", "length_ang": 2.099, "bond_order": 0.1, "charge": -0.84, "hydrogen_bonds_accepted": 0, "angle_from_the_leaving_atom": 108}, {"atoms": "Zn2–O3", "group": "OH₂", "length_ang": 2.06, "bond_order": 0.12, "charge": -0.86, "hydrogen_bonds_accepted": 0, "angle_from_the_leaving_atom": 109}, {"atoms": "Zn2–O4", "group": "OH", "length_ang": 1.919, "bond_order": 0.22, "charge": -1.11, "hydrogen_bonds_accepted": 1, "angle_from_the_leaving_atom": 125}], "other_changing_bonds": [{"atoms": "Se5–O6", "length_ang": 2.471, "bond_order": 0.3}, {"atoms": "O6–O7", "length_ang": 1.764, "bond_order": 0.71}]}, {"point": "intermediate 2", "what": "an intermediate with the bond whole, and no new group other than water on the metal, after the oxidant has split", "molecules": "SeZnH₆O₄ + 4 H₂O", "free_energy_at_25_C_kJ_per_mol": {"ωB97M-V": -151.0, "PBE0-D3(BJ)": -160.8, "r²SCAN-D4": -164.5, "LC-ωPBE-D3(BJ)": -156.4, "ωB97M-V in C-PCM": -153.9}, "energy_without_thermal_terms_by_ωB97M-V_kJ_per_mol": -217.8, "centre": "Zn2", "centre's_charge": 1.51, "centre's_neighbours": [{"atoms": "Zn2–Se5", "group": "SeH(O), which leaves", "length_ang": 2.673, "bond_order": 0.15, "charge": 0.35}, {"atoms": "Zn2–O1", "group": "OH", "length_ang": 1.913, "bond_order": 0.24, "charge": -1.1, "hydrogen_bonds_accepted": 1, "angle_from_the_leaving_atom": 114}, {"atoms": "Zn2–O3", "group": "OH", "length_ang": 1.943, "bond_order": 0.21, "charge": -1.03, "hydrogen_bonds_accepted": 2, "angle_from_the_leaving_atom": 89}, {"atoms": "Zn2–O4", "group": "OH₂", "length_ang": 2.025, "bond_order": 0.14, "charge": -0.87, "hydrogen_bonds_accepted": 0, "angle_from_the_leaving_atom": 101}]}, {"point": "held point 1", "what": "No lower saddle was found for this part, in which Zn2–Se5 breaks. In its place this is the structure relaxed with Zn2–Se5 held apart, from which DFT falls to the bonded side when it's let go.", "force_left_on_that_bond_eV_per_ang": 0.09, "free_energy_at_25_C_kJ_per_mol": {"ωB97M-V": -128.1, "PBE0-D3(BJ)": -133.9, "r²SCAN-D4": -135.8, "LC-ωPBE-D3(BJ)": -128.7, "ωB97M-V in C-PCM": -129.3}, "energy_without_thermal_terms_by_ωB97M-V_kJ_per_mol": -197.5, "centre": "Zn2", "centre's_charge": 1.54, "centre's_neighbours": [{"atoms": "Zn2–Se5", "group": "SeH(O), which leaves", "length_ang": 4.017, "bond_order": 0, "charge": 0.29}, {"atoms": "Zn2–O1", "group": "OH", "length_ang": 1.872, "bond_order": 0.29, "charge": -1.1, "hydrogen_bonds_accepted": 1, "angle_from_the_leaving_atom": 121}, {"atoms": "Zn2–O3", "group": "OH", "length_ang": 1.888, "bond_order": 0.26, "charge": -1.03, "hydrogen_bonds_accepted": 2, "angle_from_the_leaving_atom": 67}, {"atoms": "Zn2–O4", "group": "OH₂", "length_ang": 2.003, "bond_order": 0.15, "charge": -0.88, "hydrogen_bonds_accepted": 0, "angle_from_the_leaving_atom": 75}]}, "the products' complex"], "barrier_at_25_C_kJ_per_mol": {"ωB97M-V": 118.7, "PBE0-D3(BJ)": 96.3, "r²SCAN-D4": 61.5, "LC-ωPBE-D3(BJ)": 139.9, "ωB97M-V in C-PCM": 117.8}}, "net_reaction": {"about": "That bond's reaction with the neutral reagent, between separate molecules in the continuum with no explicit water, each at 1 mol/L but for water, which is pure. The path's own products may differ from these, as by taking up water. Against eight measured equilibria, ωB97M-V's net reactions are 28 kJ/mol (109%) too favourable for the four in which HF replaces a borate's OH, and 6 (47%) off on average for the rest.", "smiles": "OO + [OH][Zn](<-[OH2])(<-[OH2])[SeH] >> O + [OH][Zn](<-[OH2])(<-[OH2])[O][SeH]", "free_energy_at_25_C_kJ_per_mol": {"ωB97M-V": -152.0, "PBE0-D3(BJ)": -144.6, "r²SCAN-D4": -150.2, "LC-ωPBE-D3(BJ)": -150.1, "CCSD(T)": -161.6, "ωB97M-V in C-PCM": -141.1}, "energy_without_thermal_terms_by_ωB97M-V_kJ_per_mol": -166.7}, "other_saddles_or_held_points": {"about": "These are the structures' own B3LYP-D4 energies, with no thermal terms, above the reactants' complex. None is on the paths above.", "list": [{"between": ["intermediate 2", "an intermediate with the bond whole, and no new group other than water on the metal, after the oxidant has split"], "is_a_saddle": true, "energy_kJ_per_mol": -114.0, "changing_bonds_ang": ["O–H 1.19", "O–H 1.17", "O–H 1.25", "O–H 1.23"]}, {"between": ["the reactants' complex", "an intermediate with the bond whole, and no new group other than water on the metal, after the oxidant has split"], "is_a_saddle": true, "energy_kJ_per_mol": 97.9, "changing_bonds_ang": ["Se–O 2.49", "O–O 1.78"]}]}, "starts_in_the_search": 12266, "series": ["Zn(OH)(H₂O)₂ bound to a chalcogen, in which what changes is the group that leaves", "Zn(OH)(H₂O)₂–SeH with each etchant"], "structures_ang": {"the separate cluster": ["O 2.259 0.227 -0.481", "Zn 0.354 0.201 -0.507", "O -0.163 -1.803 -0.001", "O -0.027 0.871 1.482", "Se -1.268 1.005 -2.080", "H 2.617 0.346 -1.372", "H 0.224 -2.115 0.835", "H -1.119 -1.958 0.085", "H 0.487 1.660 1.720", "H -0.955 1.113 1.643", "H -2.409 0.454 -1.324"], "the reactants' complex": ["O 1.854 -1.966 0.565", "Zn 1.204 -0.100 1.263", "O 1.509 0.796 -0.578", "O -0.414 -0.371 -2.183", "Se 2.569 0.813 3.012", "O -1.436 -2.505 0.065", "O -0.318 -2.680 -0.832", "O 0.102 3.101 -0.425", "O -1.842 1.175 -0.478", "O -0.734 -0.352 1.338", "H 1.097 -2.360 0.051", "H 1.123 1.712 -0.549", "H 0.968 0.336 -1.264", "H -1.087 0.200 -1.730", "H -0.552 -0.267 -3.136", "H 1.458 0.892 3.979", "H -1.164 -1.691 0.619", "H -1.502 0.616 0.292", "H -0.392 -1.894 -1.445", "H -0.724 2.560 -0.476", "H 2.061 -2.597 1.273", "H -2.804 1.230 -0.378", "H 0.100 3.649 -1.224", "H -1.076 -0.297 2.242"], "saddle 1": ["O 1.280 -0.725 -0.927", "Zn 0.712 0.973 0.032", "O 1.538 2.092 -1.629", "O -2.741 0.551 1.211", "Se 1.537 1.905 2.073", "O -0.341 -0.664 3.106", "O -0.757 -0.951 1.736", "O 0.888 -2.655 0.807", "O -0.868 -0.670 -2.680", "O -1.144 1.290 -0.735", "H 1.214 -1.526 -0.320", "H 1.468 3.054 -1.512", "H 2.486 1.925 -1.764", "H -3.501 0.001 0.973", "H -1.988 -0.103 1.477", "H 2.820 1.183 1.982", "H 0.270 0.099 2.979", "H -1.478 -1.424 -2.682", "H -1.858 1.044 -0.069", "H 0.217 -2.008 1.252", "H 0.616 -0.866 -1.643", "H -0.748 -0.437 -3.614", "H 1.619 -2.752 1.435", "H -1.239 0.664 -1.490"], "intermediate 1": ["O 0.672 -1.623 -0.889", "Zn 1.964 -0.403 0.196", "O 1.375 -1.105 2.042", "O -0.628 0.079 -2.468", "Se 4.297 -0.682 -0.292", "O 1.064 1.344 0.048", "O 1.173 1.844 -1.319", "O -1.196 -0.665 2.453", "O -2.918 0.736 -1.225", "O -1.379 1.520 0.863", "H 0.163 -1.073 -1.550", "H 0.406 -0.937 2.256", "H 1.888 -0.746 2.782", "H -3.432 -0.032 -0.933", "H -0.729 -0.053 -3.422", "H 4.304 -2.109 0.080", "H -0.417 1.503 0.527", "H 0.529 1.279 -1.811", "H -1.534 0.277 -2.106", "H -1.424 -0.461 3.372", "H 1.123 -2.313 -1.400", "H -2.438 1.051 -0.416", "H -1.349 0.176 1.948", "H -1.515 2.391 1.264"], "saddle 2": ["O 1.024 -0.591 2.357", "Zn 0.230 0.436 0.772", "O 0.409 -3.038 1.550", "O 1.600 -0.348 -0.683", "Se -2.197 1.195 1.179", "O -0.295 -2.089 -0.846", "O -1.183 -0.685 -0.083", "O -1.295 0.689 -2.376", "O 0.366 2.795 -1.936", "O 1.146 2.267 0.527", "H 0.617 -0.374 3.211", "H 0.801 -1.556 2.174", "H 0.055 -2.802 0.647", "H 2.413 -0.731 -0.320", "H 1.016 -1.119 -0.949", "H -2.432 0.301 2.326", "H -2.206 0.992 -2.498", "H -0.936 -2.318 -1.537", "H -0.339 -3.432 2.025", "H -1.308 0.161 -1.522", "H -0.242 2.031 -2.131", "H 1.082 2.723 -2.585", "H 0.767 2.945 1.109", "H 0.909 2.549 -0.411"], "the products' complex": ["O -0.321 -1.839 0.903", "Zn 0.880 -0.658 -0.262", "O 1.336 -1.938 -1.823", "O -0.588 -0.909 -3.366", "Se 0.492 2.243 -1.612", "O -0.270 0.638 -1.196", "O 2.311 -0.077 0.867", "O -2.473 1.090 0.209", "O -1.395 -0.037 2.468", "O 1.019 1.240 2.765", "H -0.797 -1.230 1.558", "H 0.671 -1.734 -2.538", "H 1.246 -2.883 -1.619", "H -1.843 0.463 1.741", "H -0.281 -0.462 -4.170", "H 0.522 2.800 -0.241", "H -2.613 2.048 0.198", "H 2.887 0.541 0.393", "H -0.572 -0.213 -2.652", "H -1.657 0.939 -0.355", "H -1.016 -2.302 0.408", "H -0.559 0.466 2.644", "H 1.564 0.755 2.069", "H 1.459 1.060 3.609"], "saddle 3": ["O -0.797 -1.082 -1.378", "Zn 0.804 -1.004 -0.022", "O 0.164 0.784 0.777", "O 0.521 -2.466 1.189", "Se 2.863 -0.614 -1.285", "O 1.549 1.179 -2.365", "O 0.603 2.481 -3.086", "O -1.268 1.563 -1.436", "O -1.045 -2.164 3.249", "O -1.334 0.496 2.967", "H -0.566 -1.452 -2.245", "H -0.393 0.698 1.604", "H -0.399 1.235 0.105", "H -0.950 0.923 3.747", "H -0.439 -2.321 2.452", "H 3.438 0.255 -0.241", "H 2.401 1.626 -2.519", "H 0.480 2.073 -3.961", "H -2.122 2.010 -1.524", "H -0.646 1.985 -2.098", "H 1.353 -2.909 1.410", "H -1.852 -2.667 3.064", "H -1.273 -0.483 3.143", "H -1.093 -0.147 -1.546"], "intermediate 2": ["O 0.403 -2.142 -1.675", "Zn 0.293 -1.019 -0.130", "O 0.708 -1.423 1.724", "O 1.008 0.800 -0.660", "Se -2.199 -0.401 0.612", "O -1.813 -0.942 2.310", "O 0.748 2.419 1.459", "O -1.221 -0.987 -3.391", "O 1.614 0.547 3.219", "O -0.492 1.540 -2.750", "H 0.140 -3.050 -1.464", "H 1.009 -2.333 1.865", "H -0.837 -1.196 2.263", "H 0.901 1.451 0.090", "H 0.468 1.152 -1.423", "H -1.869 1.031 0.795", "H -0.193 2.556 1.646", "H 1.061 1.791 2.163", "H -0.603 -1.492 -2.772", "H -0.955 -1.240 -4.287", "H 1.346 -0.253 2.674", "H 2.582 0.525 3.249", "H -0.814 0.644 -3.039", "H -1.287 2.022 -2.478"], "held point 1": ["O -0.353 2.293 -1.843", "Zn 0.510 1.043 -0.748", "O 1.649 0.896 0.751", "O 0.007 -0.813 -1.307", "Se -1.314 -0.541 2.462", "O 0.506 -0.787 2.436", "O 3.521 -0.951 0.151", "O 1.234 -2.520 0.352", "O -2.926 1.642 -2.002", "O -2.648 -0.907 -1.112", "H -0.169 3.205 -1.572", "H 1.927 1.755 1.100", "H 0.910 -0.074 1.849", "H 0.424 -1.510 -0.720", "H -0.986 -0.932 -1.249", "H -1.340 0.385 3.615", "H 2.919 -0.200 0.406", "H 4.139 -1.045 0.891", "H 0.911 -2.098 1.179", "H 2.135 -2.131 0.251", "H -1.976 1.957 -1.928", "H -3.432 2.217 -1.408", "H -2.815 -0.910 -0.156", "H -2.832 0.027 -1.400"]}, "run_times": ["search by a learned potential (OrbMol-v2) plus a model of solvation, 3 runs (24 atoms): 286 to 1,178 s each on 32 vCPUs (AMD EPYC).", "convergence of saddles, with the descents to their ends, by B3LYP-D4 in C-PCM water, in PySCF, 8 runs (24 atoms): 635 to 1,074 s each on 8 vCPUs (AMD EPYC, Intel Xeon).", "relaxation of the lowest candidates by B3LYP-D4 in C-PCM water, in PySCF, 4 runs (24 atoms): 353 to 435 s each on 8 vCPUs (AMD EPYC, Intel Xeon).", "vibrations by B3LYP-D4 in C-PCM water, in PySCF, 12 runs (12 to 24 atoms): 116 to 1,242 s each on 16 vCPUs (AMD EPYC, Intel Xeon).", "def2-TZVPD single points in PySCF, in four functionals in SMD water, and in ωB97M-V also in C-PCM and a vacuum, 16 runs (3 to 24 atoms): 18 to 1,339 s each on 4 vCPUs (AMD EPYC, Intel Xeon).", "search by a learned potential (OrbMol-v2) plus a model of solvation, 6 runs (11 to 24 atoms): 84 to 1,614 s each on 16 vCPUs (AMD EPYC, Intel Xeon).", "relaxation of the lowest candidates by B3LYP-D4 in C-PCM water, in PySCF, 5 runs (3 to 13 atoms): 17 to 305 s each on 4 vCPUs (AMD EPYC).", "vibrations by B3LYP-D4 in C-PCM water, in PySCF, 4 runs (3 to 13 atoms): 7 to 327 s each on 4 vCPUs (AMD EPYC, Intel Xeon).", "search by a learned potential (OrbMol-v2) plus a model of solvation, 2 runs (3 to 4 atoms): 10 to 60 s each on 4 vCPUs (AMD EPYC)."]}